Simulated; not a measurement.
{"formula": "CoN", "space_group": "F-43m", "property": "relaxed structure and formation energy", "method": {"name": "r²SCAN", "program": "dft", "known_error": "On magnetic metals in our tests, it missed measured formation enthalpies by 0.08 eV per atom and volumes by 2% on average. Its competing phases and elements may have used any of our builds. Put on one zero, their energies agreed within 0.13 meV per atom in nine of ten, but about one magnetic run in fifty ended in another state."}, "notes": ["A learned potential took the relaxation's first steps, and DFT finished it. No distortion of lower symmetry was looked for, except any that an order of spins or orbitals brings, so the crystal may be unstable against one.", "The hull is built from a list of measured and predicted phases of these elements, in the same method. Most of those were relaxed by a learned potential and then loosely by DFT, which in a few left the potential's cell as it was.", "In our tests the cohesive energies of 22 transition metals missed by 0.4 eV per atom on average, and a compound carries its elements' errors in proportion.", "The states at the Fermi level are averaged over about 0.1 eV.", "Our list of phases has no other structure of this formula, so none was compared.", "r²SCAN can give a metal moments that are too large, or that the real one lacks, and can choose the wrong order.", "r²SCAN puts the magnetic metals Cr, Fe and Co too low in energy beside many of their compounds, so this crystal's energy above the hull may be too high."], "caution": "Some of these results are doubtful; see the notes after them.", "structure": {"cell": {"a": 4.252}, "sites": [["Co", "4a", 0, 0, 0], ["N", "4c", 0.25, 0.25, 0.25]], "relaxed_in": "r²SCAN", "before_relaxation": {"source": "a calculated one from the Materials Project", "space_group": "F-43m", "cell": {"a": 4.22}, "sites": [["Co", "4a", 0, 0, 0], ["N", "4c", 0.25, 0.25, 0.25]]}}, "values": {"formation_energy_eV_per_atom": 0.111, "energy_above_hull_meV_per_atom": 119, "cohesive_energy_eV_per_atom": 4.65, "band_gap_eV": 0.0, "states_at_fermi_level_per_eV_per_atom": 0.47, "unenhanced_sommerfeld_coefficient_mJ_per_K2_per_mol_of_atoms": 1.11, "density_g_per_cm3": 6.3, "volume_Å3_per_atom": 9.61, "magnetic_order": "antiferromagnetic", "kind_of_order_is_decided_in_this_method": true, "net_moment_μB_per_formula_unit": 0.0, "dimensions_of_bonding": 3, "is_polar": false, "nearest_neighbours_Å": {"Co–N": 1.84}, "neighbours": {"Co": "4 N at 1.84 Å [CoN₄ tetrahedron]", "N": "4 Co at 1.84 Å"}, "shortest_distances_of_other_pairs_Å": {"Co–Co": 3.01}, "lowest_mixture_of_other_formulas": [{"formula": "N2", "space_group": "Pa-3", "share_of_atoms": 0.5, "formation_energy_eV_per_atom": -0.016, "structure_is_from": "the Materials Project"}, {"formula": "Co", "share_of_atoms": 0.5}], "energy_above_that_mixture_meV_per_atom": 119}, "measured": ["Measurements find no magnetic order (quoted by Filippetti et al., arXiv:cond-mat/9808226, 1998)."], "notes_on_the_results": {"notes": ["Through its 4 N, Co shares corners with 12 Co (Co–N–Co 109°).", "The formation energy is relative to ferromagnetic fcc Co (lower in r²SCAN than its usual form) and N₂ molecules.", "The relaxed crystal is itself among the listed phases, one from the Materials Project, and the Materials Project or the COD lists a sample in its space group.", "In its magnetic order, a distortion strains the crystal by up to 1.9%, which is averaged out in the structure that is given."]}, "run_times": {"relaxation_and_ground_state": ["r²SCAN single point, 13 runs: from 4 s (2 atoms, 8×8×8 k-mesh, spin-polarised) to 23 s (8 atoms, 1,024 k-points, spin-polarised, light settings) on 4 vCPUs, summing to 2.5 min.", "r²SCAN relaxation, 4 runs (spin-polarised): from 7 s (2 atoms, 17×17×17 k-mesh, 5 steps) to 22 s (2 atoms, 22×22×22 k-mesh, 4 steps) on 4 vCPUs, summing to 58 s.", "r²SCAN relaxation, 3 runs (4 atoms, spin-polarised): from 10 s (1,323 k-points, 9 steps) to 20 s (5,324 k-points, 7 steps) on 16 vCPUs (AMD EPYC), summing to 45 s.", "r²SCAN single point with band energies (4 atoms, 5,324 k-points, bands at 450 k-points, spin-polarised): 12 s on 16 vCPUs (AMD EPYC).", "Together these used 29 vCPU-minutes."]}}